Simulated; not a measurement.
{"film": "amorphous InGaZnO₄ of low density (4.75 g/cm³)", "defect": "an added H₂ molecule", "series": "H₂ molecules in amorphous InGaZnO₄ of low density (4.75 g/cm³), from site to site", "method": "Plane-wave PAW DFT in our DFT code, at the one k-point (¼, ¼, ¼) and at the film's own fixed lattice. r²SCAN found the structures, with the middle of a smooth cutoff at 330 eV in the searches and then at 540 eV. HSE06, DD-PBE0 and HISS are single points at those structures, at 510 eV. DD-PBE0 has 1/ε∞ = 0.337 of exact exchange, by the film's calculated ε∞, and HISS is a double range-separated hybrid. An even number of electrons was relaxed without spin, and then tested for a lower magnetic state in r²SCAN, but in the hybrids only at saddles with a narrow gap. \"HSE06, relaxed\" is no single point, but has each structure converged again in HSE06. At each charge DFT relaxed starting structures about the site, and for a full shell that stayed there a learned potential proposed more. The lowest form at the site was taken, which needn't be the lowest in the cell. Where hops were searched, it then settled, step by step, into any lower minimum that it reaches with its electrons kept, either over less than 0.2 eV or, if that minimum is no hop away, by a way no higher than its lowest hop. Values are for the settled form unless they say otherwise. Only intact H₂ was searched, and a split pair may lie lower. Its turning is treated as a harmonic vibration, which is crude in a wide void. A formation energy has the Fermi level at the conduction edge, counts O from ½O₂ and H from ½H₂ at rest, and has Kumagai and Oba's correction for a charge's images. A level (q/q′) is the Fermi level at which those charges tie. Levels are counted from the same method's conduction edge in the perfect cell, with its atoms at rest, so a negative one is in the gap and a positive one in the band. That edge is at Γ, from a 2×2×2 mesh. Electrons that spread over more than a quarter of the atoms are the band's, and give no value. Atoms' shares and charges, lengths and harmonic wavenumbers are r²SCAN's. A free energy adds the ideal gas and three modes for each atom that comes or goes, and no other change in the film's vibrations or edges. To see whether the glass itself had relaxed, each full shell's form was undone, with any missing O put back in the best of up to 25 holes. A form one hop away wasn't, and may include such a gain. It's the end of one of the lowest few hops, and others may end lower. In, Ga and Zn count as bonded to O within 2.65, 2.35 and 2.5 Å, and to H within 2.45, 2.2 and 2.25. A bond to O is broken or made if it passes that by 0.15 Å on both sides. Coordinates are in Å from the O, the vacant site, the H or the middle of two H.", "film's_making": "The film is modelled by 8 cubic, periodic and stoichiometric cells of 168 atoms, with no surface and no hydrogen of their own. A learned potential cooled each from a melt, at 10 K/ps from 1,900 to 700 K, in a swollen box that it then released, which left it less dense, with wider voids. r²SCAN relaxed the cells to zero pressure, though a cube keeps a shear stress of about 1 GPa, and aged them: it put a vacancy (neutral, and +2) or a proton at each O, or a hydride beside each metal atom, relaxed, undid that and relaxed again, and kept any form that was over 0.04 eV lower with no O–O or metal–metal bond. A wider search can still find lower ones. A sputtered or ALD film isn't made so, and its structure may differ.", "known_errors": "At 34 sites r²SCAN's search was repeated with twice the effort and another seed. Of their 60 forms, 49 kept their energy within 0.05 eV. Seven came out lower, by up to 0.4 eV (about 30% of r²SCAN's gap), and four higher, by up to 0.75. Forms in five compositions were relaxed again in cells eight times as large, in r²SCAN at the lower cutoff and with no new search. Some bare vacancies then gave their electrons to the band, and fell by 0.4 to 1.5 eV (30% of r²SCAN's gap or more), so the small cell can hold forms that a film wouldn't. They were all three neutral ones whose filled level lay within 0.3 eV of the conduction edge, three of 13 from there to 0.7, and seven of nine at +1 within 0.6, but none of 13 deeper forms. With electrons kept at the defect, 39 levels moved by 0.05 eV (root mean square; 4% of that gap), and 81 formation energies by 0.06, but 20 others, in which more than five atoms move over 0.5 Å, by 0.18 (15%). At the same structures, 16 r²SCAN levels differed in VASP by 0.04 eV, and 40 formation energies by 0.07 (root mean squares; 3 and 5% of the gap). From each method's conduction edge, 29 levels lay on average 0.57 eV higher in r²SCAN than in the RPA with G₀W₀'s edge, and 0.40 higher in HSE06 (19 and 14% of G₀W₀'s gap). DD-PBE0's and HISS's differed from the RPA's by 2 and 5% of it (root mean squares), though their gaps are 17% wider.", "lab_check": "We found no measured energy of H₂ in such a film, so that is unchecked. In crystalline ZnO, r²SCAN's harmonic H–H stretch was 1.4% under the one that measured lines imply.", "cell": {"atoms": "In24 Ga24 Zn24 O96", "side_Å": 13.71, "film's_density_g/cm³": 4.75}, "site": "cell 4, site 77, an O that was chosen beside its cell's widest void", "cell's_gap_eV": {"r²SCAN": 1.08, "HSE06": 2.24, "DD-PBE0": 3.78, "HISS": 3.04, "HSE06, relaxed": 2.31}, "charges": [{"charge": "0", "starting_structures": "33, of which 8 went to another place or bonding", "hydrogen_is": "one H on metal and a hydroxyl", "hydrogen": [{"nearest_O_Å": 0.967, "next_O_Å": 2.42, "between_those_O_Å": 2.8, "nearest_O's_metals": "Ga at 1.88 Å (4 O), In at 2.14 Å (4 O)", "other_H_Å": 4.624, "Bader_charge_e": 0.6}, {"nearest_O_Å": 2.727, "its_metals": "Zn at 1.88 Å (4 O), In at 1.89 Å (4 O)", "other_H_Å": 4.624, "Bader_charge_e": -0.43}], "from_the_chosen_site_Å": 3.89, "film's_change": {"furthest_move": "In by 1.27 Å", "move_over_0.5_Å": "1 In, 4 Zn and 1 O", "bonds_broken": "1 In–O and 1 Zn–O", "bonds_made": "2 Zn–O"}, "atoms_within_3.5_Å_xyz": "O 0.56 -1.26 -1.11; H -0.16 -1.86 -1.36; H 0.16 1.86 1.36; O 0.52 1.55 -1.97; Zn -0.28 2.67 -0.28; Ga 0.90 -0.15 -2.59; In 1.69 -2.47 0.24; O -1.99 2.48 -1.37", "H's_wavenumbers_cm⁻¹": [3740, 1214, 1041, 804, 567, 564], "formation_energy_eV": {"r²SCAN": -0.76, "HSE06": -0.85, "DD-PBE0": -0.89, "HISS": -0.9, "HSE06, relaxed": -0.86}, "a_lower_form_one_hop_away": {"hop": "from one H on metal and a hydroxyl to two hydroxyls", "barrier_in_r²SCAN_eV": 1.77, "formation_energy_eV": {"r²SCAN": -1.16, "HSE06": -1.34, "DD-PBE0": -1.33, "HISS": -1.34, "HSE06, relaxed": -1.35}}, "to_add_for_a_free_energy_eV": {"for its H, against 0.05 bar of H₂": {"100 °C": 0.72}}}], "notes": ["At charge 0, it settled outside the places or the bonding that were searched, and the values are for where it went."], "note_on_the_runs": "A run of rough relaxations has up to four, with the time of all and the steps of the longest.", "run_times": ["rough r²SCAN relaxations of a search, in our DFT code, 11 runs (168 to 170 atoms): 49 to 700 s each on 8 vCPUs (AMD EPYC).", "relaxations with a learned potential, and not DFT (170 atoms): 6 s on one shared H100.", "r²SCAN relaxation and single point, in our DFT code (170 atoms): 309 s on 8 vCPUs (AMD EPYC).", "single points in HSE06, DD-PBE0, HISS, with the search for lower states, in our DFT code (170 atoms): 58 s on one H200.", "HSE06 relaxation and single point, in our DFT code (170 atoms): 31 s on one H200.", "r²SCAN force constants by finite differences, in our DFT code (170 atoms): 693 s on 8 vCPUs (AMD EPYC).", "the molecule H₂ in each method, in our DFT code (2 atoms): 55 s on one H200.", "rough r²SCAN relaxations of a search, in our DFT code (168 atoms): 8 s on one H200.", "r²SCAN relaxation and single point, in our DFT code (168 atoms): 14 s on one H200.", "single points in HSE06, DD-PBE0, HISS, with the search for lower states, in our DFT code (168 atoms): 44 s on one H100.", "HSE06 relaxation and single point, in our DFT code (168 atoms): 27 s on one H100.", "single points in r²SCAN, HSE06, DD-PBE0, HISS, with the search for lower states, in our DFT code (168 atoms): 135 s on one H200.", "single points in HSE06, with the search for lower states, in our DFT code (168 atoms): 42 s on one H200."]}